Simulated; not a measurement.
{"formula": "Mg2AgGa5", "space_group": "I4/mmm", "property": "optical response and colour of a metal", "method": {"name": "r²SCAN", "program": "dft", "known_error": "In our tests on 21 metals, its reflectance near 633 nm missed the measured one by 4 percentage points in the median, but by 19 to 28 in copper, TiN and AuAl₂, and in an earlier test by 38 in VN."}, "notes": ["The spectrum is that of independent particles, without local fields or spin–orbit coupling. The free electrons' damping isn't calculated, but taken as 0.1 eV. The transitions between bands are smeared by 0.1 eV, and their lifetimes, which would smooth peaks and dips, are left out.", "A reflectance is a flat surface's at normal incidence, and the colour is that of its mirror reflection in daylight. They and ε are means over polarisations. The film is free-standing and has that mean ε, and the sunlight is AM1.5G. The sphere is far smaller than the wavelength, and a value for a range is a mean over photon energy.", "The lowest plasmon is taken as the first energy at which ε₁ rises through zero with an ε₂ under 2, or under 5 if that zero is sharp. The strongest peak of energy loss can lie far higher. Over 8 eV ε₁ often grazes zero, so the plasmon can be many eV wide, and another zero could have counted. Its energy hasn't been tested against measurement."], "structure": {"cell": {"a": 5.123, "c": 11.24}, "sites": [["Mg", "4e", 0, 0, 0.2512], ["Ag", "2a", 0, 0, 0], ["Ga", "2b", 0, 0, 0.5], ["Ga", "8g", 0, 0.5, 0.1195]], "relaxed_in": "r²SCAN", "starting_structure": "a calculated one from the Alexandria database"}, "values": {"unscreened_plasma_energy_of_free_electrons_eV": 8.55, "least_unscreened_plasma_energy_over_polarisations_eV": 8.32, "polarisation_of_plasmon_and_onset": "none, as they are those of the mean ε", "lowest_plasmon_eV": 13.13, "interband_onset_eV": null, "reflectance_percent": {"450 nm": 84, "550 nm": 86, "633 nm": 87, "650 nm": 87}, "permittivity_at_633_nm": {"ε1": -38, "ε2": 21}, "interband_ε2": {"0.5 eV": 118, "0.75 eV": 83, "1 eV": 70, "1.25 eV": 49, "1.5 eV": 36, "2 eV": 19, "3 eV": 7.4, "5 eV": 1.9}, "plasmonic_quality_−ε1/ε2_at_633_nm": 1.8, "colour_CIELAB": {"L*": 94, "a*": 0, "b*": 1, "C*": 1}, "sunlight_absorbed_by_an_opaque_piece_percent": 13, "daylight_through_a_10_nm_film_percent": 14, "width_of_hyperbolic_range_eV": 0.0, "absorption_of_a_small_sphere_in_water_um2_per_um3": {"400 to 700 nm": 5.3, "700 to 1350 nm": 1.2}, "mean_interband_ε2_from_800_to_2500_nm": 67}, "ground_state": {"method": "r²SCAN", "program": "dft", "energy_above_hull_meV_per_atom": 138, "magnetic_order": "none"}, "notes_on_the_results": {"notes": ["The free electrons' plasma energy is 8.55 eV (8.3 across c and 9.0 along c). With the transitions between bands, the lowest plasmon lies at 13.13 eV, where the mean ε₁ rises through zero and ε₂, with the free electrons' part, is 0.31.", "The mean ε₂ of the transitions between bands is already over 1 at 0.3 eV, the lowest energy that is looked at, so no onset is given. A clear window, in which it stays under 1 just above the plasmon, is looked for only where the plasmon lies under 5 eV.", "At 633 nm, depending on the polarisation, it reflects 87% across c and 85% along c, a contrast of 3 points by the unrounded values.", "The absorption of a small sphere of it in water has no strong, clear peak between 0.5 and 5 eV, but rises to 105 μm² per μm³ by 5 eV. The sphere's plasmon needs ε₁ near −3.5 and a small ε₂."]}, "run_times": {"this_property": ["r²SCAN single point with independent-particle optics (8 atoms, 400 k-points, 200-point k-mesh for the optics, 98 bands, k·p interpolation between the k-points): 35 s on 4 vCPUs (AMD EPYC)."]}}